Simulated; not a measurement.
{"formula": "CsLiPuCl5", "space_group": "C2/c", "property": "relaxed structure and formation energy", "method": {"name": "r²SCAN+rVV10", "program": "dft", "known_error": "On compounds of Pa to Cm in our tests, with or without rVV10, it missed over 50 measured formation enthalpies by 0.07 to 0.08 eV per atom and 147 volumes by 2.2% on average."}, "notes": ["A learned potential took the relaxation's first steps, and DFT finished it. No distortion of lower symmetry was looked for, except any that an order of spins or orbitals brings, so the crystal may be unstable against one.", "The values with spin–orbit coupling rest on a further run, with no atom moved and the spins started along c. All the others leave it out. With Pa to Cm we haven't tested the coupling's effect on the formation energy against measurement, and it can differ much between functionals and between programs.", "The hull is built from a list of measured and predicted phases of these elements, in the same method. Most of those were relaxed by a learned potential and then loosely by DFT, which in a few left the potential's cell as it was.", "In our tests the cohesive energies of Th to Cm missed by up to 1 eV per atom.", "The density takes Pu's mass number as 244.", "A label such as Cl1 counts that element's sites, in the structure's order.", "The formation energy is relative to bcc Cs, bcc Li, distorted δ-Pu (not its usual form, antiferromagnetic in r²SCAN+rVV10, unlike the real metal) and Cl₂ molecules.", "Our list of phases has no other structure of this formula, so none was compared.", "A partly filled 5f shell has several states in r²SCAN, and a calculation can end in one that is up to 0.1 eV per atom above the lowest, with another gap and another ranking of the magnetic orders.", "The moments on plutonium are the spins alone, without the orbital moment, which opposes the spin and is usually as large or larger. The real moments on plutonium, and their order, may be quite different, or they may vanish. With five 5f electrons plutonium's real moment is about 1 μB at most, and with six it is zero, so a larger spin here doesn't mean a larger real moment.", "Plutonium has no stable isotope, so this crystal is radioactive.", "With spin–orbit coupling a gap in r²SCAN+rVV10 is usually too narrow, so it needn't be nearer the real one than the gap without.", "r²SCAN+rVV10 can choose the wrong magnetic order, or give one to a crystal that really has none."], "caution": "Some of these results are doubtful; see the notes after them.", "values": {"formation_energy_eV_per_atom": -2.339, "energy_above_hull_meV_per_atom": 53, "cohesive_energy_eV_per_atom": 3.92, "band_gap_eV": 0.93, "gap_is_direct": true, "least_direct_gap_eV": 0.93, "density_g_per_cm3": 3.64, "volume_Å3_per_atom": 32.03, "magnetic_order": "ferromagnetic", "kind_of_order_is_decided_in_this_method": false, "net_moment_μB_per_formula_unit": 5.0, "formation_energy_with_spin_orbit_eV_per_atom": -2.326, "band_gap_with_spin_orbit_eV": 0.81, "dimensions_of_bonding": 3, "is_polar": false, "nearest_neighbours_Å": {"Li–Cl": 2.37, "Pu–Cl": 2.71, "Cs–Cl": 3.33}, "neighbours": {"Cs": "9 Cl (5 at 3.33 to 3.42 and 4 at 3.84 to 4.21 Å) and 1 Li at 4.16 Å [2 more Cl at 5.04 Å]", "Li": "4 Cl (2 at 2.37 and 2 at 2.45 Å) [LiCl₄ tetrahedron, angles 100 to 117°]", "Pu": "6 Cl (4 at 2.71 and 2 at 2.72 Å) [PuCl₆ octahedron, angles 85 to 95°]", "Cl1": "2 Pu at 2.71 Å (136° apart) and 1 Cs at 3.33 Å", "Cl2": "1 Li at 2.37 Å, 1 Pu at 2.71 Å and 2 Cs at 3.39 and 3.84 Å", "Cl3": "1 Li at 2.45 Å, 1 Pu at 2.72 Å and 2 Cs at 3.42 and 4.21 Å"}, "lowest_mixture_of_other_formulas": [{"formula": "Cs3PuCl6", "space_group": "C2/c", "share_of_atoms": 0.417, "formation_energy_eV_per_atom": -2.456, "structure_is_by_analogy": true}, {"formula": "PuCl3", "space_group": "P6_3/m", "share_of_atoms": 0.333, "formation_energy_eV_per_atom": -2.514, "structure_is_from": "the Materials Project"}, {"formula": "LiCl", "space_group": "Fm-3m", "share_of_atoms": 0.25, "formation_energy_eV_per_atom": -2.126, "structure_is_from": "the Materials Project"}], "energy_above_that_mixture_meV_per_atom": 53}, "structure": {"cell": {"a": 8.82, "b": 12.322, "c": 10.037, "beta": 110.01}, "sites": [["Cs", "4e", 0, 0.3533, 0.25], ["Li", "4e", 0, 0.6907, 0.25], ["Pu", "4a", 0, 0, 0], ["Cl", "4e", 0, 0.0832, 0.25], ["Cl", "8f", 0.1007, 0.201, 0.6035], ["Cl", "8f", 0.1935, 0.4222, 0.9292]], "relaxed_in": "r²SCAN+rVV10", "before_relaxation": {"source": "a calculated one from the Alexandria database", "space_group": "C2/c", "cell": {"a": 9.339, "b": 12.525, "c": 10.374, "beta": 113.98}, "sites": [["Cs", "4e", 0, 0.3412, 0.25], ["Li", "4e", 0, 0.6937, 0.25], ["Pu", "4a", 0, 0, 0], ["Cl", "4e", 0, 0.0667, 0.25], ["Cl", "8f", 0.0918, 0.201, 0.6019], ["Cl", "8f", 0.2005, 0.4281, 0.9098]]}}, "notes_on_the_results": {"notes": ["Through its 4 Cl, Li shares corners with 4 Pu. Through its 6 Cl, Pu shares corners with 4 Li and 2 Pu (Pu–Cl–Pu 136°). That count leaves out Cs.", "The magnetic order is undecided, since the lowest states are too close to rank with confidence.", "The band gap is direct, at the zone-boundary point k = (0, 1, 0). Both edges of the gap belong to the majority spin. The valence bands are as high at Γ, to within 0.01 eV. r²SCAN puts the filled 5f levels of plutonium too high and the empty ones too low, so the real gap may be much wider than r²SCAN's, as it was by 1.5 to 2 eV in our tests of three dioxides. Here k is in the reciprocal axes of the conventional cell."]}, "run_times": {"relaxation_and_ground_state": ["The learned potential PET-OMat, first guess at the structure, which DFT may not use (16 atoms): 10 s on 4 vCPUs (AMD EPYC).", "r²SCAN+rVV10 single point, 18 runs (spin-polarised): from 24 s (16 atoms, 45 k-points, light settings) to 4.2 min (32 atoms, 48 k-points) on 16 vCPUs, summing to 24 min.", "r²SCAN+rVV10 relaxation, 4 runs (spin-polarised): from 1.7 min (16 atoms, 45 k-points, 2 steps) to 15 min (32 atoms, 20 k-points, 9 steps) on 16 vCPUs, summing to 24 min.", "r²SCAN+rVV10 single point with band energies, 3 runs (16 atoms, spin-polarised): from 31 s (24 k-points, bands at 14 k-points) to 3.2 min (96 k-points, bands at 108 k-points) on 16 vCPUs, summing to 5.8 min.", "r²SCAN+rVV10+SOC single point with band energies, 2 runs (16 atoms, 24 k-points): 7.0 min (bands at 14 k-points) and 33 min (with a search for the band edges over many further k-points) on 16 vCPUs.", "Together these used 25 vCPU-hours."]}}